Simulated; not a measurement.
{"formula": "TiNi5Al2", "space_group": "I4/mmm", "property": "plasma frequency and Fermi velocity", "method": {"name": "r²SCAN", "program": "The DFT code and BoltzTraP2 26.3.1", "known_error": "In our tests on 28 metals, its plasma frequencies missed the measured ones by 13% in the median and were mostly too high, most of all in the magnets Fe and FeSn, at 1.7 and 2.6 times the measured."}, "notes": ["BoltzTraP2 interpolated the bands from 212 irreducible k-points. The sums over the Fermi surface are at 300 K, without spin–orbit coupling. The plasma frequency is Drude's, unscreened. All electrons are taken to have one mean free path λ, which isn't calculated. Correlations that make electrons heavier are left out."], "structure": {"cell": {"a": 3.721, "c": 13.41}, "sites": [["Ti", "2a", 0, 0, 0], ["Ni", "2b", 0, 0, 0.5], ["Ni", "8g", 0, 0.5, 0.1279], ["Al", "4e", 0, 0, 0.2518]], "relaxed_in": "r²SCAN", "starting_structure": "a calculated one from the Alexandria database"}, "values": {"plasma_frequency_eV": 3.26, "rms_fermi_velocity_1e5_m_per_s": 3.69, "resistivity_times_mean_free_path_1e-16_ohm_m2": 19.5, "lowest_plasma_frequency_eV": 2.81, "highest_plasma_frequency_eV": 3.45, "resistivity_times_mean_free_path_along_best_axis_1e-16_ohm_m2": 17.2, "resistivity_times_mean_free_path_along_worst_axis_1e-16_ohm_m2": 26.5}, "ground_state": {"method": "r²SCAN", "program": "dft", "energy_above_hull_meV_per_atom": 43, "magnetic_order": "none"}, "notes_on_the_results": {"notes": ["The plasma frequency is 3.45 eV in the ab plane and 2.81 along c, with a root mean square of 3.26. On their own k-mesh, these sums have 0.35 states per eV and atom at the Fermi level.", "The resistivity times λ is 17.2 × 10⁻¹⁶ Ω m² in the ab plane and 26.5 along c, with a harmonic mean of 19.5."]}, "run_times": {"this_property": ["r²SCAN single point with band energies, 2 runs (8 atoms, 512 k-points): 21 s (bands at 87 k-points) and 31 s (bands at 212 k-points) on 4 vCPUs (Intel Xeon).", "r²SCAN single point with band energies (8 atoms, 512 k-points, bands at 320 k-points): 9 s on 16 vCPUs (AMD EPYC).", "BoltzTraP2, band interpolation and Boltzmann transport, 2 runs (8 atoms): 4 s (5 bands, 87 irreducible k-points) and 5 s (6 bands, 212 irreducible k-points) on 4 vCPUs (AMD EPYC).", "Together these used 6.5 vCPU-minutes."]}}